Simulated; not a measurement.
{"formula": "Sc9C2Bi3", "space_group": "P-3m1", "property": "orbital make-up of the electronic states", "method": {"name": "r²SCAN, with Löwdin's projections of the states", "program": "our DFT code", "known_error": "In our tests on 61 crystals, our DFT code and VASP agreed within 0.05 eV on a centre and 1 point on a share nine times in ten, but another choice of orbitals often changes a share by 10 to 60% of itself, and typically moves a centre by 0.1 eV, or by 0.3 for an early metal's d and 0.7 for a metal's p."}, "notes": ["Our DFT code projects the states on free atoms' orbitals, made orthogonal by Löwdin's method, and our own script averages over energy, so counts and shares are approximate.", "A shell's centre is the mean energy of the middle 80% of its filled states, over all its element's atoms, and its marks are the means around their 10% and 90% points. Its count includes its share of the bonds, so a formally empty shell has one too.", "Energies are from the Fermi level, and states are counted down to −17 eV. A shell may have gaps between its marks, so its centre is a mean and needn't be a level. Weight in a distant band can pull a mark far out, and the centre too.", "Densities of states are of both spins, and are converged to about 5%, except beside narrow peaks and in dips. Those at the Fermi level are averaged over about 0.1 eV, so beside a steep edge they take in its tail.", "The rest of the states lies in shells that aren't named, such as most elements' outer s, or in no orbital, as between the atoms. Most metals' empty p shells aren't projected on, so their neighbours' counts and shares take in part of that weight.", "The d shell of Sc is wide enough to take in part of the neighbours' states, so its weight in the filled states and at the Fermi level can be too high.", "These states are calculated without spin–orbit coupling, which would split Bi 6p."], "caution": "The crystal's structure or ground state is in some doubt; see the notes after the results.", "values": {"filled_shells": {"Sc 3d": {"electrons_per_atom": 1.9, "centre_eV": -2.04, "lower_mark_eV": -6.2, "upper_mark_eV": -0.2}, "C 2p": {"electrons_per_atom": 3.5, "centre_eV": -3.1, "lower_mark_eV": -4.7, "upper_mark_eV": -2.2}, "Bi 6s": {"electrons_per_atom": 1.6, "centre_eV": -12.06, "lower_mark_eV": -12.4, "upper_mark_eV": -11.0}, "Bi 6p": {"electrons_per_atom": 3.9, "centre_eV": -3.78, "lower_mark_eV": -5.1, "upper_mark_eV": -2.6}}, "states_at_the_fermi_level_per_eV_per_atom": 0.72, "mean_states_per_eV_per_atom_in_ranges_from_the_fermi_level": {"−1.5 to 0 eV": 0.43, "−0.3 to 0 eV": 0.64, "0 to 0.3 eV": 0.77, "0 to 1.5 eV": 1.07}, "shares_at_the_fermi_level_percent": {"Sc 3d": 88, "Bi 6p": 2, "C 2p": 1, "the rest": 9}, "states_at_the_fermi_level_per_eV_per_atom_of_its_element": {"Sc 3d": 0.98, "C 2p": 0.065, "Bi 6s": 0.012, "Bi 6p": 0.073}}, "structure": {"cell": {"a": 6.453, "c": 7.908}, "sites": [["Sc", "3e", 0.5, 0, 0], ["Sc", "6i", 0.1677, 0.8323, 0.3309], ["C", "2d", "1/3", "2/3", 0.1647], ["Bi", "1a", 0, 0, 0], ["Bi", "2d", "1/3", "2/3", 0.6631]], "relaxed_in": "r²SCAN", "starting_structure": "a calculated one from the Alexandria database"}, "ground_state": {"method": "r²SCAN", "program": "our DFT code", "energy_above_hull_meV_per_atom": 40, "magnetic_order": "antiferromagnetic"}, "notes_on_the_results": {"notes": ["Within 1.5 eV of the Fermi level the density of states, per eV and atom and averaged over about 0.1 eV, is highest (1.53) at +1.00 eV. Within 1.5 eV of the Fermi level it is lowest (0.042) at −1.40 eV.", "The remaining notes are on the crystal's structure and ground state.", "DFT often gives a metal weak moments that the real one lacks, so this one's may not be real."]}, "run_times": {"this_property": ["Our DFT code, r²SCAN single point with density of states (28 atoms, 147 k-points, 720-point k-mesh for the density of states, spin-polarised): 2.5 min on 16 vCPUs (AMD EPYC)."]}}